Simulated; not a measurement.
{"formula": "CoRuIr", "space_group": "Imm2", "property": "Mössbauer parameters", "of": {"nucleus": "193Ir"}, "method": {"name": "r²SCAN", "program": "dft", "known_error": "These runs use the DFT code's usual PAW data, as the ground state did."}, "notes": ["The hyperfine field rests on the calculated magnetic order, leaves out its orbital and dipolar parts, which can be as large, and isn't given as a value. It has hardly been tested at this nucleus, and may be several times off.", "Spin–orbit coupling is left out, which can move the gradients at and beside Ir. In our tests it moved some heavy elements' by next to nothing, and Bi's in Bi₂Se₃ by over half.", "The gradients are those of the magnetic state, whose order, uneven filling of the orbitals or slight distortion can give a site a gradient or an asymmetry that the structure's symmetry forbids.", "The remaining notes are on the crystal's structure and ground state.", "r²SCAN puts the magnetic metals Cr, Fe and Co too low in energy beside many of their compounds, so one that has been made can seem unstable, most of all where that element is among its competing phases.", "r²SCAN can give a metal moments that are too large, or that the real one lacks, and can choose the wrong order."], "values": {"sites": {"Ir": {"isomer_shift_mm_per_s": 1.06, "quadrupole_splitting_mm_per_s": -0.93, "Vzz_1e21_V_per_m2": -6.0, "asymmetry": 0.25, "Vzz_axis": "along a (towards a neighbouring Ir)", "contact_hyperfine_field_T": null}}}, "structure": {"cell": {"a": 2.668, "b": 3.68, "c": 7.862}, "sites": [["Co", "2a", 0, 0, 0], ["Ru", "2a", 0, 0, 0.3361], ["Ir", "2a", 0, 0, 0.6659]], "relaxed_in": "r²SCAN", "starting_structure": "a calculated one from the Alexandria database"}, "ground_state": {"method": "r²SCAN", "program": "dft", "energy_above_hull_meV_per_atom": 114, "magnetic_order": "ferromagnetic"}, "notes_on_the_results": {"notes": ["The parameters are for atoms at rest. Velocities are for the γ ray of 73 keV. The splitting has the sign of eQVzz, for the ground level's tabulated quadrupole moment Q of +751 mb (Stone, IAEA, INDC(NDS)-0833, 2021).", "At Ir the calculation gives a contact hyperfine field of −32.0 T, counted as positive along the crystal's net spin moment.", "By Löwdin's projections in the DFT code, Ir's d orbitals hold 7.87 electrons, and dxy + dx²−y² − (dxz + dyz)/2 − dz² is +0.01, with z along the axis of Vzz. These counts move charge from anions to cations, so they compare only between sites with like neighbours, and to about 0.03 electron. A positive imbalance makes Vzz more positive, but uneven p orbitals, which aren't counted, often outweigh it.", "The isomer shift is against Ir metal, from the density at the nucleus by a straight line that is fitted to the measured shifts of 7 sites. So few sites make the known error itself unsure, and five of them are complex ions, which we calculated in salts of our own choice."]}, "run_times": {"this_property": ["r²SCAN single point with electric field gradients (3 atoms, 24,696 k-points, spin-polarised): 1.7 min on 16 vCPUs (Intel Xeon).", "r²SCAN single point with electric field gradients on a coarser k-mesh as a check (3 atoms, 10,368 k-points, spin-polarised): 3.0 min on 4 vCPUs (Intel Xeon).", "r²SCAN single point (3 atoms, 6,400 k-points, spin-polarised): 36 s on 16 vCPUs (AMD EPYC).", "Together these used 49 vCPU-minutes."]}}